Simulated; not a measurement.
{"formula": "Na5NpO4", "space_group": "C2/m", "property": "Mössbauer parameters", "of": {"nucleus": "237Np"}, "method": {"name": "r²SCAN", "program": "dft", "known_error": "In our tests its isomer shifts missed 6 measured ones by 6 mm/s on average, of a range of 92."}, "notes": ["The parameters are for atoms at rest. They are calculated with harder PAW data than usual. Velocities are for the γ ray of 59.54 keV. They are calculated without the U, on the structure and in the magnetic order that r²SCAN+U gave. The coupling is eQVzz, for the ground level's tabulated quadrupole moment Q of +3886 mb (Stone, IAEA, INDC(NDS)-0833, 2021).", "The isomer shift is against NpAl₂, from the density at the nucleus by a straight line that is fitted to the measured shifts of 6 sites. So few sites, of which only one is in a metal, make the known error itself unsure. The one of Np(VI) was missed by 16 mm/s when it was left out of the fit. We haven't compared this nucleus's calculated couplings with measured ones.", "Spin–orbit coupling is left out, which can move the gradients at and beside Np. In our tests it moved some heavy elements' by next to nothing, and Bi's in Bi₂Se₃ by over half.", "The gradients are those of the magnetic state, whose order, uneven filling of the orbitals or slight distortion can give a site a gradient or an asymmetry that the structure's symmetry forbids.", "The remaining notes are on the crystal's structure and ground state.", "The ground state's moments on neptunium are the spins alone, without the orbital moments that spin–orbit coupling brings. The real moments on neptunium, and their order, may be quite different, or they may vanish.", "r²SCAN+U can choose the wrong magnetic order, or give one to a crystal that really has none."], "caution": "The crystal's structure or ground state is in some doubt; see the notes after the results.", "values": {"sites": {"Np": {"isomer_shift_mm_per_s": -8, "quadrupole_coupling_mm_per_s": null}}}, "structure": {"cell": {"a": 14.421, "b": 3.495, "c": 6.839, "beta": 99.77}, "sites": [["Na", "2a", 0, 0, 0], ["Na", "4i", 0.3216, 0, 0.6349], ["Na", "4i", 0.3396, 0, 0.2048], ["Np", "2c", 0, 0, 0.5], ["O", "4i", 0.1531, 0, 0.5729], ["O", "4i", 0.4945, 0, 0.7263]], "relaxed_in": "r²SCAN+U (U = 1 eV on Np)", "starting_structure": "a calculated one from the Alexandria database"}, "ground_state": {"method": "r²SCAN+U", "program": "dft", "energy_above_hull_meV_per_atom": 37, "magnetic_order": "antiferromagnetic"}, "notes_on_the_results": {"notes": ["At Np the calculation gives a quadrupole coupling eQVzz of +41.26 mm/s, from Vzz = +21.1 at 89° to its shortest bond (to O) and η = 0.44, with Vzz in 10²¹ V/m².", "No quadrupole coupling is given as a value, since the f shell may be partly filled, and this calculation can't be relied on for which of its orbitals are filled.", "No hyperfine field is given, since at Np it usually comes mostly from the 5f electrons' orbital moment, which needs spin–orbit coupling.", "The remaining notes are on the crystal's structure and ground state.", "The electrons with a U may settle in several states, and this is the lowest that a search found in this cell."]}, "run_times": {"this_property": ["r²SCAN single point, 2 runs (20 atoms, spin-polarised): 85 s (36 k-points) and 1.9 min (120 k-points) on 16 vCPUs (Intel Xeon).", "r²SCAN single point with electric field gradients (20 atoms, 120 k-points, spin-polarised, 800 eV cutoff): 3.5 min on 16 vCPUs (Intel Xeon).", "Together these used 1.8 vCPU-hours."]}}